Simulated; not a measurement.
{"property": "adsorption energy", "adsorbate": "benzaldehyde", "adsorbate_name": "benzaldehyde", "adsorbate_formula": "C7H6O", "surface": "dried amorphous SiO₂, with strained, exposed Si and 1.4 free OH per nm²", "series": ["Adsorption of aldehydes and ketones on dried amorphous SiO₂, with strained, exposed Si and 1.4 free OH per nm², changing the groups on the carbonyl", "Adsorption of substituted benzenes on dried amorphous SiO₂, with strained, exposed Si and 1.4 free OH per nm², changing the substituent", "Adsorption of benzaldehyde on amorphous SiO₂, changing how the surface is ended"], "definition": "The energy of the slab with one adsorbate, less those of the relaxed clean slab and the free adsorbate, so that a negative one means binding. It has no zero-point, thermal or spin–orbit term.", "method": "Plane-wave PAW DFT in our DFT code, with a dipole correction and Gaussian smearing of 0.01 eV, extrapolated to none. r²SCAN+rVV10 relaxed the slabs at a cutoff of 570 eV with the Γ point. rev-vdW-DF2, RPBE-D3, HSE06-D3 and ωB97M-V are self-consistent single points on those structures, at 510 eV (570 for ωB97M-V). D3 is the dftd3 library's, with zero damping for RPBE and Becke–Johnson damping for HSE06. VASP 6.6.1 repeated the main single points at 600 eV, from two starts of the spins and with a free moment. The free adsorbate is in a box, at Γ, relaxed from a conformer that the learned potential OrbMol chose. Our DFT code's cutoffs are the middle of a smooth edge, and its single points have its search for lower electronic states. The slab's runs have no spin, and that with the adsorbate was tested for a magnetic state.", "slab": "The slab was cut from a glass that the learned potential PET-MAD-S 1.6 quenched from the melt, and that r²SCAN+rVV10 relaxed to zero stress. Its lower part is held, and the cut bonds there are capped with H or OH. That potential chose which silanols to condense, and annealed the top, and r²SCAN+rVV10 then chose among several forms. Its cell has 58 O, 29 Si and 8 H, and one adsorbate on one side, which is 0.69 per nm².", "search": "The learned potential PET-MAD with D3 and another learned potential proposed poses from 240 starts and 54 further moves. DFT took a few steps in 13 trials, and went on to relax 6. The search was for the whole molecule, and didn't look for its reactions, whose products may lie much lower. Starts were put in contact, so a barrier may lie between the gas and a structure here.", "known_errors": "Against 14 measured energies of small molecules on hydroxylated silica, r²SCAN+rVV10 failed our check. It missed them by 0.51 eV on average (95% of their mean), mostly binding too strongly, and changes between like cases by 0.30 eV (326%). The other methods' errors in the energies were 83% in rev-vdW-DF2, 78% in RPBE-D3, 101% in HSE06-D3 and 93% in ωB97M-V. All but one of those cases set a powder against the best site of a small patch of glass, which has deep hollows and strained Si. They leave out additions across a Si–O bond, by a rule made after the first results. On quartz, the one crystal, r²SCAN+rVV10's error was 5%. In 76 adsorptions of molecules on silicon and, less often, its oxide and nitride, mostly weak ones, the mean differences from our values corrected to CCSD(T) were 8% (0.05 eV) for r²SCAN+rVV10, 10% for rev-vdW-DF2, 12% for ωB97M-V, 15% for RPBE-D3 and 17% for HSE06-D3. In 70 random cases, two searches that were at least as thorough as this one differed by over 0.05 eV in five (by up to 1.2 eV, or about 50%), and in a sixth only one of them found a minimum with the molecule whole. So a lower structure is missed in a few per cent or more. In 25 cases, 1.3 to 2 times the area moved the energy by 0.02 eV on average (1%), and 0.19 at most. In 27 cases on nine crystalline faces, a slab half as thick again moved it by 0.01 eV on average (1%) and 0.08 at most, but on rutile TiO₂(110) the thickness moved it by up to 0.3 eV (12%). ", "notes": ["This is one patch of 1.5 nm² of one glass, whose sites differ from each other and from other patches'. It has strained small rings, and hollows about 5 Å deep. Its two silanols are a vicinal pair, with no hydrogen bond. One top Si is strongly flattened, and may be unusually reactive.", "The energies here count from a higher, metastable form."], "lower_product_from_another_start": {"about": "So in r²SCAN+rVV10 the whole adsorbate is at best metastable. The barrier to this wasn't calculated and may be high, and other products may lie lower.", "binding": "Its O is bonded to 1 Si of the surface; 1 of its C is bonded to 1 O of the surface. It has gone into one of the slab's bonds. Within the slab 1 Si–O bond opened."}, "in_r²SCAN+rVV10": {"geometry": {"about": "A bond here is a distance within 0.4 Å of the sum of two covalent radii, or 0.3 Å with H.", "binding": "Its O is bonded to 1 Si of the surface.", "bonds_to_the_surface": {"adsorbate O (which had bonds to 1 C) to surface Si (which had bonds to 4 O)": {"ang": [1.83], "bond_index_ICOBI": [0.45]}}, "height_of_its_lowest_O_over_the_outermost_O_ang": 0.15, "its_most_changed_bonds_free_and_adsorbed_ang": {"C–O": [[1.209, 1.259]], "C–C": [[1.473, 1.426], [1.395, 1.406], [1.397, 1.406], [1.384, 1.38]], "C–H": [[1.113, 1.093], [1.083, 1.082], [1.083, 1.082], [1.083, 1.082]]}, "largest_move_in_the_slab_but_for_H_ang": {"O": 0.35}, "shortest_distance_to_its_periodic_images_ang": 6.27}, "parts_of_the_energy_eV": {"straining_the_slab": 1.06, "straining_the_adsorbate": 0.16, "between_its_periodic_images_without_the_slab": -0.01, "joining_the_two_in_those_shapes": -2.7}, "rVV10's_term_within_the_whole_eV": -0.4, "bader_charges_e": {"net_on_the_adsorbate's_atoms": 0.03, "at_its_closest_bonds_before_and_after": {"adsorbate O (which had bonds to 1 C)": [-1.16, -1.31], "surface Si (which had bonds to 4 O)": [3.31, 3.34]}}, "dipole_of_the_free_adsorbate_debye": 3.53, "shift_of_the_vacuum_level_on_adsorption_eV": -0.9, "other_relaxed_structures": [{"binding": "No atom of it is within bonding distance of the surface. It accepts 1 hydrogen bond.", "energy_from_the_same_zero_eV": -0.92}], "structure": {"about": "In Å, from the slab's nearest atom, with z along the outward normal.", "cell_ang": [[12.048, 0.0, 0.0], [-0.184, 12.041, 0.0], [0.0, 0.0, 31.0]], "adsorbate": ["O 1.07 -0.03 1.48", "C 1.90 0.91 1.54", "C 3.24 0.73 2.01", "C 3.70 -0.50 2.52", "C 5.04 -0.65 2.80", "C 5.93 0.39 2.55", "C 5.49 1.61 2.03", "C 4.14 1.78 1.77", "H 1.62 1.89 1.14", "H 2.99 -1.31 2.66", "H 5.41 -1.60 3.18", "H 6.99 0.25 2.74", "H 6.20 2.39 1.81", "H 3.76 2.71 1.36"], "nearest_atoms_of_the_slab": ["Si 0.00 0.00 0.00", "O 2.62 4.75 1.49", "O 0.96 0.99 -0.98", "O 0.90 -1.39 -0.51", "O -0.72 1.46 0.57", "H 3.35 5.08 2.02", "O 7.67 -1.39 0.52", "O 8.79 1.10 0.51", "O -1.51 -0.84 0.15", "O 5.26 -2.98 0.48", "O 4.38 4.11 -1.69", "Si 8.93 -0.46 -0.06", "Si 1.04 1.73 -2.39", "Si 2.10 -1.84 -1.50", "Si 6.42 -2.09 -0.35", "Si 1.93 5.89 0.54", "O 2.86 -4.72 0.96", "Si -2.06 2.26 0.22", "O 2.38 2.62 -2.53", "O 4.72 1.43 -2.13", "Si 4.00 -3.96 0.00", "O 5.64 -0.89 -1.12"]}}, "orbital_levels_from_the_vacuum_eV": {"about": "A thin slab's edges differ from a thick crystal's, and may be those of either face. An empty level within 1.2 eV of the vacuum is left out.", "r²SCAN+rVV10": {"clean_slab_over_the_whole_zone": {"highest_filled": -8.0, "lowest_empty": -2.19}, "free_adsorbate": {"highest_filled": -6.21, "lowest_empty": -2.72}, "with_the_adsorbate_on_the_mesh": {"highest_filled": -6.7, "lowest_empty": -3.84, "shares_of_those_on_the_adsorbate": [0.01, 0.96]}}, "HSE06": {"clean_slab_over_the_whole_zone": {"highest_filled": -8.93, "lowest_empty": -2.01}, "free_adsorbate": {"highest_filled": -7.16, "lowest_empty": -2.35}, "with_the_adsorbate_on_the_mesh": {"highest_filled": -7.6, "lowest_empty": -3.48, "shares_of_those_on_the_adsorbate": [0.01, 0.97]}}}, "runs_below": "They are those on the slab with its adsorbate, and any that ran out of memory. The references' had like inputs, and are left out with their warnings. The first steps were stopped after six on purpose, which our DFT code can call a failure.", "run_times": ["relaxations with a learned potential, and not DFT (109 atoms): 99 s on one shared H100.", "search for poses with the learned potential PET-MAD-S 1.6.0 and D3 (109 atoms): 2,058 s on 16 vCPUs (AMD EPYC).", "r²SCAN+rVV10 first steps from several poses in our DFT code, 4 runs (109 atoms): 128 to 276 s each on 8 vCPUs (AMD EPYC).", "r²SCAN+rVV10 relaxation in our DFT code, 6 runs (109 atoms): 79 to 625 s each on 8 vCPUs (AMD EPYC, Intel Xeon).", "r²SCAN+rVV10 single point in our DFT code, 4 runs (109 atoms): 157 to 864 s each on 8 vCPUs (AMD EPYC, Intel Xeon).", "rev-vdW-DF2 and RPBE single points in our DFT code, 2 runs (109 atoms): 32 to 36 s each on 8 vCPUs (AMD EPYC).", "HSE06 single point in our DFT code (109 atoms): 223 s on 8 vCPUs (AMD EPYC).", "ωB97M-V single point in our DFT code (109 atoms): 902 s on 8 vCPUs (AMD EPYC).", "HSE06 single point in our DFT code (109 atoms): 13 s on one H100.", "ωB97M-V single point in our DFT code (109 atoms): 18 s on one H200."]}